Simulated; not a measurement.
{"formula": "Na3Pt4Ge4", "space_group": "I-43m", "property": "plasma frequency and Fermi velocity", "method": {"name": "r²SCAN", "program": "The DFT code and BoltzTraP2 26.3.1", "known_error": "In our tests on 28 metals, its plasma frequencies missed the measured ones by 13% in the median and were mostly too high, most of all in the magnets Fe and FeSn, at 1.7 and 2.6 times the measured."}, "notes": ["BoltzTraP2 interpolated the bands from 256 irreducible k-points. The sums over the Fermi surface are at 300 K, without spin–orbit coupling. The plasma frequency is Drude's, unscreened. All electrons are taken to have one mean free path λ, which isn't calculated. Correlations that make electrons heavier are left out."], "values": {"plasma_frequency_eV": 3.61, "rms_fermi_velocity_1e5_m_per_s": 6.34, "resistivity_times_mean_free_path_1e-16_ohm_m2": 25.2}, "structure": {"cell": {"a": 7.635}, "sites": [["Na", "6b", 0, 0.5, 0.5], ["Pt", "8c", 0.1388, 0.1388, 0.1388], ["Ge", "8c", 0.3163, 0.3163, 0.3163]], "relaxed_in": "r²SCAN", "starting_structure": "a calculated one from the Materials Project"}, "ground_state": {"method": "r²SCAN", "program": "dft", "energy_above_hull_meV_per_atom": 0, "magnetic_order": "none"}, "notes_on_the_results": {"notes": ["On their own k-mesh, these sums have 0.25 states per eV and atom at the Fermi level."]}, "run_times": {"this_property": ["r²SCAN single point with band energies, 2 runs (11 atoms, 6×6×6 k-mesh): 13 s (bands at 20 k-points) and 19 s (bands at 47 k-points) on 4 vCPUs (AMD EPYC).", "r²SCAN single point with band energies, 5 runs (11 atoms, 6×6×6 k-mesh): from 17 s (bands at 104 k-points) to 31 s (bands at 320 k-points) on 16 vCPUs (AMD EPYC), summing to 2.1 min.", "BoltzTraP2, band interpolation and Boltzmann transport, 4 runs (11 atoms, 5 bands): from 4 s (20 irreducible k-points) to 5 s (256 irreducible k-points) on 4 vCPUs (AMD EPYC), summing to 17 s.", "Together these used 36 vCPU-minutes."]}}